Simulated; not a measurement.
{"material": "IrGe on AlGaN₂(000-1)", "family": "contacts to nitride semiconductors", "design": {"semiconductor": "AlGaN2", "face": "(000-1)", "contact": "IrGe"}, "name": "IrGe on AlGaN₂(000-1)", "semiconductor": "AlGaN2", "semiconductor_face": "(000-1)", "contact": "IrGe", "contact_structure": "MnP type", "contact_space_group": "Pnma", "spin": "none, so any magnetic order is left out", "terminating_element": null, "segregated_element": null, "method": "Periodic cells of alternating semiconductor and contact, each with two interfaces and its own orientation of the contact, which takes the strain. The learned potential PET-MAD chose each cell's endings and arrangement. Our DFT code then relaxed all but the semiconductor's middle in r²SCAN (PAW, 480 eV). A barrier joins r²SCAN's Fermi level to the bulk's HSE06 band edges through the electrostatic potential in that middle, with spin–orbit coupling in the valence edge. It is the named face's, and the interface energy is the mean of that face's and the opposite one's. The interface energy is against the bulk semiconductor and the strained contact, whose strain energy is the learned potential's, at the chemical potentials given, which are in the middle of any range that is left free, and against the pure element for any added atoms. That with no reservoir has each cell at the potentials that favour it least, of those that the two crystals allow with the difference between the two mixed elements held as given. A relaxation has settled once its forces are under 0.12 eV/Å and the next step promises under 0.03 eV, or once they are under 0.35 eV/Å and two steps have gained under 0.03 eV.", "check_against_measurements": {"summary": "This method failed its comparison with measurements on such contacts. Against published electron barriers of 13 contacts on GaN and AlN, it was 1.16 eV off (root mean square), though studies of n-type and p-type layers differ by more than that among themselves. Within one study, the difference between two contacts was 1.00 eV off, which is worse than the 0.42 eV of predicting none. AlGaN₂, BN, most compounds and interface energies are unchecked. That comparison came before the search was made to favour stoichiometric faces, and a rerun of most of its cases was still worse than predicting none. The calculated gaps of GaN and AlN are 3.15 and 5.61 eV, against a measured 3.43 (Liu et al., MRS Proceedings) and 6.02 (Physical Review B 82, 075208, 2010). So these values are this method's, and aren't known to be a real contact's.", "properties": {}}, "notes": ["across this face the ordered alloy is a stack of pure planes, and each face is tried with only three of its four endings, so which parent compound's layer the contact meets, and a surplus of up to a plane, needn't be a preference", "on this polar face the barrier is rough, as the potential's slope in the semiconductor's middle is followed in a straight line to the face", "every interface is clean and at 0 K; the search lets the outer 3 to 4 Å of each crystal mix, which for a reactive metal can take up most or all of the contact, as that may be only 11 Å thick", "the search is short and can miss the lowest arrangement, and the barriers have no image lowering or band bending", "the k-mesh is shifted to leave out the zone's centre, so states at a band's very edge aren't sampled; a negative barrier means that the Fermi level lies in the band, and its size is rough", "VASP supplied the band edges' small steps from the k-mesh to the true extrema, and the spin–orbit shift", "the two mixed elements' chemical potentials differ as the energies of formation of AlN and GaN do, or as nearly as the contact allows", "in choosing the cells, any more or less N than a stoichiometric face has was priced at whichever end of the semiconductor's range of chemical potentials favours it least", "AlGaN₂ is an ordered crystal, which stands for the alloy with equal parts", "the search could add or remove outer atoms, so the element that meets the contact needn't be the one that usually ends this face"], "electron_barrier_eV": 2.11, "hole_barrier_eV": 2.08, "hse06_band_gap_eV": 4.18, "interface_energy_J_per_m2": 2.17, "interface_energy_with_no_reservoir_J_per_m2": 2.23, "values_are": "means over the cells", "cells_without_a_result": 0, "barrier_standard_error_eV": 0.49, "barrier_standard_error_is": "from these cells' scatter", "chemical_potentials_against_the_elements_eV": {"Al": -2.6, "Ga": -0.65, "N": -0.65, "Ir": -0.33, "Ge": -0.33}, "cells": [{"contact_face": "(010)", "contact_strains_percent": [0.1, -2.2], "area_angstrom2": 34.3, "formula": "Al20Ga16Ge18Ir18N36", "electron_barrier_eV": 2.6, "hole_barrier_eV": 1.58, "interface_energy_J_per_m2": 1.98, "rough_electron_barrier_at_the_opposite_face_eV": 1.47, "k_mesh": [6, 4, 1], "largest_force_eV_per_angstrom": 0.1, "relaxation_settled": true, "thickest_mixed_layer_angstrom": 0.0, "contact_atoms": 36, "contact_atoms_over_3.6_angstrom_from_the_semiconductors": 27, "structure_from_the_learned_potential": {"lattice_angstrom": [[4.718, 2.724, 0.0], [-3.145, 5.448, 0.0], [-3.474, 1.071, 39.723]], "species": ["Ge", "Ge", "Ir", "Ir", "Ir", "Ge", "Ge", "Ir", "Ir", "Al", "Al", "Al", "Al", "N", "N", "N", "N", "Ga", "Ga", "Ga", "Ga", "N", "N", "N", "N", "Al", "Al", "Al", "Al", "N", "N", "N", "N", "Ga", "Ga", "Ga", "Ga", "N", "N", "N", "N", "Al", "Al", "Al", "Al", "N", "N", "N", "N", "Ga", "Ga", "Ga", "Ga", "N", "N", "N", "N", "Al", "Al", "Al", "Al", "N", "N", "N", "N", "Ga", "Ga", "Ga", "Ga", "N", "N", "N", "N", "Al", "Al", "Al", "Al", "N", "N", "N", "N", "Ge", "Ir", "Ge", "Ir", "Ge", "Ir", "Ge", "Ir", "Ge", "Ge", "Ir", "Ir", "Ge", "Ir", "Ge", "Ir", "Ge", "Ge", "Ir", "Ir", "Ge", "Ir", "Ge", "Ir", "Ge", "Ge", "Ir"], "cartesian_positions_angstrom": [[0.612, 2.77, -14.872], [0.897, 7.766, -14.758], [0.323, 5.34, -14.734], [-1.714, 3.504, -14.748], [2.175, 2.213, -13.084], [2.077, 4.747, -13.054], [-1.611, 5.315, -13.043], [-0.394, 1.214, -12.796], [0.022, 3.818, -12.25], [-0.039, 0.073, -10.537], [1.629, 2.646, -10.54], [3.153, 5.403, -10.47], [0.004, 5.454, -10.415], [0.028, 3.581, -9.941], [1.584, 6.389, -9.987], [-1.563, 6.326, -9.879], [3.11, 3.623, -9.85], [1.579, 6.376, -7.956], [1.564, 0.902, -7.919], [3.136, 3.624, -7.905], [0.013, 3.622, -7.877], [0.014, 5.45, -7.306], [3.138, 5.456, -7.297], [4.714, 2.72, -7.276], [1.57, 2.711, -7.267], [-1.576, 2.726, -5.376], [0.005, 5.45, -5.381], [0.001, -0.003, -5.373], [1.574, 2.719, -5.362], [1.572, 6.354, -4.819], [-1.57, 6.35, -4.82], [3.146, 3.634, -4.821], [-0.002, 3.632, -4.825], [1.573, 6.356, -2.846], [-1.573, 6.356, -2.846], [3.145, 3.632, -2.846], [0.0, 3.632, -2.846], [-1.573, 2.724, -2.178], [0.0, 5.448, -2.178], [0.0, 0.0, -2.178], [1.573, 2.724, -2.178], [-1.573, 2.724, -0.286], [0.0, 5.448, -0.286], [0.0, 0.0, -0.286], [1.573, 2.724, -0.286], [1.573, 6.356, 0.286], [-1.573, 6.356, 0.286], [3.145, 3.632, 0.286], [0.0, 3.632, 0.286], [1.573, 6.356, 2.252], [-1.573, 6.356, 2.252], [3.145, 3.632, 2.252], [0.0, 3.632, 2.252], [-1.573, 2.724, 2.919], [0.0, 5.448, 2.919], [0.0, 0.0, 2.919], [1.573, 2.724, 2.919], [-1.57, 2.723, 4.81], [0.002, 5.449, 4.816], [-0.0, 0.0, 4.811], [1.573, 2.726, 4.811], [1.58, 6.356, 5.387], [-1.577, 6.359, 5.381], [3.145, 3.633, 5.397], [-0.0, 3.629, 5.386], [1.561, 0.916, 7.337], [3.147, 3.639, 7.362], [1.588, 6.351, 7.35], [-0.003, 3.629, 7.349], [-0.009, 5.458, 7.958], [1.57, 8.166, 8.023], [1.574, 2.725, 8.023], [-1.559, 2.725, 8.054], [0.019, 5.45, 9.83], [1.542, 8.11, 9.914], [1.529, 2.764, 9.913], [-1.558, 2.785, 9.98], [1.531, 0.906, 10.43], [1.545, 6.326, 10.473], [0.031, 3.703, 10.487], [3.156, 3.614, 10.503], [-1.391, 6.02, 12.261], [0.863, 5.079, 12.358], [2.953, 3.796, 12.395], [0.097, 0.936, 13.959], [0.488, 3.388, 14.003], [2.709, 1.904, 14.063], [1.867, 6.513, 14.04], [-1.241, 3.228, 15.806], [-1.481, 5.782, 15.842], [2.885, 3.564, 15.856], [0.856, 5.043, 15.941], [2.677, 1.866, 17.679], [1.894, 6.587, 17.667], [0.058, 0.95, 17.618], [0.614, 3.356, 17.705], [-1.256, 3.229, 19.46], [-1.518, 5.78, 19.47], [2.93, 3.544, 19.481], [0.847, 5.039, 19.526], [2.687, 1.862, 21.296], [1.913, 6.592, 21.303], [0.068, 0.952, 21.293], [0.609, 3.355, 21.306], [-1.248, 3.21, 23.107], [-1.526, 5.81, 23.144], [2.917, 3.534, 23.109], [0.828, 5.03, 23.134]]}, "structure_relaxed_in_r2scan": {"lattice_angstrom": [[4.718, 2.724, 0.0], [-3.145, 5.448, 0.0], [-3.508, 1.185, 39.618]], "species": ["Ge", "Ge", "Ir", "Ir", "Ir", "Ge", "Ge", "Ir", "Ir", "Al", "Al", "Al", "Al", "N", "N", "N", "N", "Ga", "Ga", "Ga", "Ga", "N", "N", "N", "N", "Al", "Al", "Al", "Al", "N", "N", "N", "N", "Ga", "Ga", "Ga", "Ga", "N", "N", "N", "N", "Al", "Al", "Al", "Al", "N", "N", "N", "N", "Ga", "Ga", "Ga", "Ga", "N", "N", "N", "N", "Al", "Al", "Al", "Al", "N", "N", "N", "N", "Ga", "Ga", "Ga", "Ga", "N", "N", "N", "N", "Al", "Al", "Al", "Al", "N", "N", "N", "N", "Ge", "Ir", "Ge", "Ir", "Ge", "Ir", "Ge", "Ir", "Ge", "Ge", "Ir", "Ir", "Ge", "Ir", "Ge", "Ir", "Ge", "Ge", "Ir", "Ir", "Ge", "Ir", "Ge", "Ir", "Ge", "Ge", "Ir"], "cartesian_positions_angstrom": [[0.649, 2.713, -14.863], [0.938, 7.717, -14.762], [0.363, 5.289, -14.763], [-1.689, 3.459, -14.742], [2.216, 2.23, -13.053], [2.089, 4.756, -13.017], [-1.599, 5.346, -13.104], [-0.382, 1.207, -12.836], [0.003, 3.851, -12.284], [-0.044, 0.078, -10.581], [1.629, 2.646, -10.56], [3.145, 5.4, -10.484], [-0.004, 5.462, -10.444], [0.028, 3.577, -9.928], [1.576, 6.393, -9.971], [-1.574, 6.324, -9.873], [3.104, 3.622, -9.84], [1.576, 6.382, -7.979], [1.562, 0.905, -7.936], [3.134, 3.628, -7.919], [0.011, 3.624, -7.917], [0.014, 5.449, -7.298], [3.138, 5.464, -7.29], [4.713, 2.724, -7.265], [1.565, 2.715, -7.258], [-1.578, 2.73, -5.385], [0.004, 5.449, -5.389], [-0.001, -0.001, -5.377], [1.569, 2.722, -5.369], [1.57, 6.356, -4.808], [-1.57, 6.352, -4.809], [3.143, 3.636, -4.811], [-0.004, 3.634, -4.811], [1.573, 6.356, -2.846], [-1.573, 6.356, -2.846], [3.145, 3.632, -2.846], [0.0, 3.632, -2.846], [-1.573, 2.724, -2.178], [0.0, 5.448, -2.178], [0.0, 0.0, -2.178], [1.573, 2.724, -2.178], [-1.573, 2.724, -0.286], [0.0, 5.448, -0.286], [0.0, 0.0, -0.286], [1.573, 2.724, -0.286], [1.573, 6.356, 0.286], [-1.573, 6.356, 0.286], [3.145, 3.632, 0.286], [0.0, 3.632, 0.286], [1.573, 6.356, 2.252], [-1.573, 6.356, 2.252], [3.145, 3.632, 2.252], [0.0, 3.632, 2.252], [-1.573, 2.724, 2.919], [0.0, 5.448, 2.919], [0.0, 0.0, 2.919], [1.573, 2.724, 2.919], [-1.572, 2.712, 4.819], [-0.002, 5.437, 4.826], [-0.003, -0.012, 4.819], [1.57, 2.715, 4.82], [1.577, 6.342, 5.386], [-1.581, 6.347, 5.38], [3.143, 3.62, 5.394], [-0.002, 3.616, 5.387], [1.556, 0.891, 7.346], [3.146, 3.609, 7.371], [1.586, 6.326, 7.358], [-0.006, 3.603, 7.36], [-0.013, 5.434, 7.955], [1.57, 8.138, 8.025], [1.572, 2.699, 8.021], [-1.564, 2.694, 8.046], [0.006, 5.413, 9.834], [1.54, 8.072, 9.929], [1.525, 2.73, 9.923], [-1.556, 2.74, 9.984], [1.529, 0.872, 10.43], [1.539, 6.274, 10.464], [0.022, 3.668, 10.468], [3.157, 3.571, 10.499], [-1.364, 6.01, 12.273], [0.926, 5.131, 12.395], [2.963, 3.786, 12.401], [0.11, 0.941, 13.957], [0.559, 3.387, 14.024], [2.723, 1.898, 14.043], [1.936, 6.581, 14.006], [-1.21, 3.261, 15.787], [-1.462, 5.807, 15.88], [2.888, 3.607, 15.82], [0.866, 5.117, 15.848], [2.696, 1.922, 17.629], [1.901, 6.653, 17.613], [0.055, 1.042, 17.566], [0.64, 3.447, 17.658], [-1.245, 3.286, 19.395], [-1.533, 5.839, 19.411], [2.921, 3.607, 19.422], [0.839, 5.123, 19.476], [2.705, 1.908, 21.224], [1.937, 6.656, 21.231], [0.061, 1.023, 21.226], [0.629, 3.411, 21.216], [-1.226, 3.253, 23.044], [-1.525, 5.844, 23.037], [2.887, 3.598, 23.02], [0.828, 5.105, 23.028]]}}, {"contact_face": "(100)", "contact_strains_percent": [1.6, 0.1], "area_angstrom2": 68.5, "formula": "Al40Ga32Ge36Ir33N72", "electron_barrier_eV": 1.62, "hole_barrier_eV": 2.57, "interface_energy_J_per_m2": 2.36, "rough_electron_barrier_at_the_opposite_face_eV": 0.84, "k_mesh": [4, 4, 1], "largest_force_eV_per_angstrom": 0.05, "relaxation_settled": true, "thickest_mixed_layer_angstrom": 0.0, "contact_atoms": 69, "contact_atoms_over_3.6_angstrom_from_the_semiconductors": 52, "structure_from_the_learned_potential": {"lattice_angstrom": [[6.291, 0.0, 0.0], [0.0, 10.896, 0.0], [2.912, 3.631, 39.863]], "species": ["Ir", "Ir", "Ir", "Ir", "Ir", "Ir", "Ge", "Ge", "Ge", "Ge", "Ge", "Ge", "Ir", "Ir", "Ir", "Al", "Al", "Al", "Al", "Al", "N", "N", "N", "N", "N", "N", "N", "N", "Al", "Al", "Al", "Ga", "Ga", "Ga", "Ga", "Ga", "N", "N", "N", "N", "N", "N", "N", "N", "Ga", "Ga", "Ga", "Al", "Al", "Al", "Al", "Al", "Al", "Al", "Al", "N", "N", "N", "N", "N", "N", "N", "N", "Ga", "Ga", "Ga", "Ga", "Ga", "Ga", "Ga", "Ga", "N", "N", "N", "N", "N", "N", "N", "N", "Al", "Al", "Al", "Al", "Al", "Al", "Al", "Al", "N", "N", "N", "N", "N", "N", "N", "N", "Ga", "Ga", "Ga", "Ga", "Ga", "Ga", "Ga", "Ga", "N", "N", "N", "N", "N", "N", "N", "N", "Al", "Al", "Al", "Al", "Al", "Al", "Al", "Al", "N", "N", "N", "N", "N", "N", "N", "N", "Ga", "Ga", "Ga", "Ga", "Ga", "Ga", "Ga", "Ga", "N", "N", "N", "N", "N", "N", "N", "N", "Al", "Al", "Al", "Al", "Al", "Al", "Al", "Al", "N", "N", "N", "N", "N", "N", "N", "N", "Ge", "Ge", "Ge", "Ge", "Ge", "Ge", "Ir", "Ir", "Ir", "Ir", "Ir", "Ir", "Ge", "Ge", "Ge", "Ge", "Ge", "Ge", "Ir", "Ir", "Ir", "Ir", "Ir", "Ir", "Ge", "Ge", "Ge", "Ge", "Ge", "Ge", "Ir", "Ir", "Ir", "Ir", "Ir", "Ir", "Ge", "Ge", "Ge", "Ge", "Ge", "Ge", "Ir", "Ir", "Ir", "Ir", "Ir", "Ir", "Ge", "Ge", "Ge", "Ge", "Ge", "Ge"], "cartesian_positions_angstrom": [[0.413, 3.675, -14.994], [0.391, 7.258, -15.177], [2.948, 9.078, -15.005], [2.986, 5.346, -14.966], [3.014, 1.816, -14.876], [0.352, 10.89, -14.845], [4.228, 7.221, -14.052], [4.35, 3.61, -13.868], [4.288, 10.852, -13.876], [1.196, 5.506, -13.388], [1.109, 1.852, -13.374], [1.109, 9.115, -13.306], [6.091, 7.261, -12.51], [6.21, 3.679, -12.255], [3.385, 9.14, -12.3], [3.15, 10.842, -10.549], [1.474, 8.115, -10.592], [-0.01, 5.595, -10.53], [4.705, 2.748, -10.523], [4.83, 8.089, -10.489], [1.583, 0.906, -10.017], [4.701, 6.326, -9.768], [6.288, 3.688, -9.951], [3.133, 8.995, -9.997], [4.69, 0.925, -9.992], [3.121, 3.603, -9.974], [1.592, 6.351, -9.844], [0.023, 9.114, -9.822], [1.543, 2.733, -10.533], [3.15, 5.447, -10.154], [-0.02, -0.009, -10.289], [4.703, 0.913, -7.938], [1.564, 6.369, -7.873], [0.016, 9.076, -7.874], [3.138, 3.61, -7.911], [3.157, 9.054, -7.956], [1.561, 2.715, -7.318], [3.137, 5.423, -7.278], [-0.002, 0.025, -7.314], [0.012, 5.441, -7.248], [4.72, 8.185, -7.264], [3.144, 10.883, -7.33], [1.594, 8.18, -7.265], [4.72, 2.723, -7.313], [-0.004, 3.654, -7.914], [1.582, 0.906, -7.947], [4.729, 6.358, -7.825], [6.296, 5.443, -5.345], [1.584, 8.179, -5.356], [0.002, 0.007, -5.381], [1.571, 2.718, -5.378], [3.142, 5.44, -5.36], [4.717, 8.181, -5.356], [3.147, 10.892, -5.387], [4.718, 2.72, -5.376], [4.716, 6.355, -4.824], [0.004, 9.087, -4.828], [4.716, 0.906, -4.84], [0.0, 3.621, -4.827], [1.575, 6.357, -4.818], [3.149, 9.089, -4.817], [1.576, 0.906, -4.838], [3.142, 3.622, -4.832], [4.718, 6.356, -2.846], [0.0, 9.08, -2.846], [4.718, 0.908, -2.846], [0.0, 3.632, -2.846], [1.573, 6.356, -2.846], [3.145, 9.08, -2.846], [1.573, 0.908, -2.846], [3.145, 3.632, -2.846], [6.291, 5.448, -2.178], [1.573, 8.172, -2.178], [0.0, 0.0, -2.178], [1.573, 2.724, -2.178], [3.145, 5.448, -2.178], [4.718, 8.172, -2.178], [3.145, 10.896, -2.178], [4.718, 2.724, -2.178], [6.291, 5.448, -0.286], [1.573, 8.172, -0.286], [0.0, 0.0, -0.286], [1.573, 2.724, -0.286], [3.145, 5.448, -0.286], [4.718, 8.172, -0.286], [3.145, 10.896, -0.286], [4.718, 2.724, -0.286], [4.718, 6.356, 0.286], [0.0, 9.08, 0.286], [4.718, 0.908, 0.286], [0.0, 3.632, 0.286], [1.573, 6.356, 0.286], [3.145, 9.08, 0.286], [1.573, 0.908, 0.286], [3.145, 3.632, 0.286], [4.718, 6.356, 2.252], [0.0, 9.08, 2.252], [4.718, 0.908, 2.252], [0.0, 3.632, 2.252], [1.573, 6.356, 2.252], [3.145, 9.08, 2.252], [1.573, 0.908, 2.252], [3.145, 3.632, 2.252], [6.291, 5.448, 2.919], [1.573, 8.172, 2.919], [0.0, 0.0, 2.919], [1.573, 2.724, 2.919], [3.145, 5.448, 2.919], [4.718, 8.172, 2.919], [3.145, 10.896, 2.919], [4.718, 2.724, 2.919], [6.293, 5.447, 4.808], [1.573, 8.17, 4.805], [0.005, -0.002, 4.81], [1.572, 2.73, 4.805], [3.148, 5.448, 4.806], [4.723, 8.176, 4.812], [3.146, 10.898, 4.801], [4.715, 2.723, 4.809], [4.72, 6.353, 5.39], [0.009, 9.078, 5.396], [4.717, 0.904, 5.388], [-0.006, 3.631, 5.398], [1.576, 6.351, 5.398], [3.14, 9.083, 5.382], [1.578, 0.917, 5.386], [3.142, 3.634, 5.401], [4.719, 0.891, 7.337], [3.126, 9.079, 7.328], [4.722, 6.363, 7.34], [1.58, 0.937, 7.332], [6.271, 3.631, 7.35], [1.588, 6.347, 7.351], [3.133, 3.638, 7.356], [0.027, 9.078, 7.36], [4.706, 8.19, 7.966], [0.025, 0.02, 7.988], [4.697, 2.702, 8.022], [1.592, 8.143, 8.05], [0.003, 5.449, 8.036], [3.166, 5.45, 8.052], [1.551, 2.745, 8.05], [3.13, -0.0, 8.034], [4.77, 8.27, 9.822], [0.081, 10.852, 9.862], [4.653, 2.671, 9.888], [6.299, 5.455, 9.906], [3.111, 0.001, 9.908], [3.182, 5.448, 9.936], [1.543, 8.14, 9.959], [1.533, 2.777, 9.938], [0.027, 9.089, 10.373], [3.129, 3.632, 10.487], [4.752, 0.806, 10.45], [4.763, 6.465, 10.458], [6.172, 3.639, 10.512], [3.137, 9.075, 10.52], [1.586, 0.977, 10.55], [1.593, 6.279, 10.582], [4.993, 0.312, 12.263], [5.019, 6.944, 12.274], [5.536, 3.636, 12.359], [3.109, 9.061, 12.444], [1.781, 1.494, 12.488], [1.786, 5.723, 12.507], [3.049, 3.612, 12.665], [5.511, 9.071, 13.711], [3.21, 0.1, 13.823], [3.221, 7.133, 13.84], [5.971, 1.78, 13.828], [5.969, 5.468, 13.841], [1.067, 3.619, 14.809], [0.931, 7.414, 14.816], [0.915, 10.726, 14.812], [4.096, 1.825, 15.553], [4.096, 5.418, 15.565], [4.009, 9.064, 15.628], [2.771, 3.621, 16.486], [2.705, 7.211, 16.59], [2.707, 10.925, 16.557], [0.151, 1.795, 16.554], [0.15, 5.463, 16.567], [0.094, 9.064, 16.545], [5.125, 3.627, 17.61], [5.068, 7.225, 17.634], [5.081, 10.91, 17.622], [1.924, 1.812, 18.298], [1.92, 5.433, 18.311], [1.936, 9.064, 18.264], [3.279, 3.626, 19.31], [3.269, 7.244, 19.344], [3.263, 10.884, 19.288], [5.885, 1.837, 19.336], [5.892, 5.426, 19.363], [5.892, 9.056, 19.317], [0.957, 3.63, 20.406], [0.934, 7.24, 20.394], [0.905, 10.892, 20.365], [4.069, 1.831, 21.036], [4.087, 5.431, 21.057], [4.064, 9.061, 21.018], [2.743, 3.645, 22.148], [2.741, 7.24, 22.113], [2.741, 10.898, 22.002], [0.125, 1.854, 22.102], [0.134, 5.414, 22.156], [0.123, 9.05, 22.091], [5.06, 3.636, 23.2], [5.083, 7.229, 23.121], [5.113, 10.891, 23.062], [1.924, 1.822, 23.802], [1.945, 5.463, 23.865], [1.932, 9.074, 23.77]]}, "structure_relaxed_in_r2scan": {"lattice_angstrom": [[6.291, 0.0, 0.0], [0.0, 10.896, 0.0], [2.927, 3.633, 39.81]], "species": ["Ir", "Ir", "Ir", "Ir", "Ir", "Ir", "Ge", "Ge", "Ge", "Ge", "Ge", "Ge", "Ir", "Ir", "Ir", "Al", "Al", "Al", "Al", "Al", "N", "N", "N", "N", "N", "N", "N", "N", "Al", "Al", "Al", "Ga", "Ga", "Ga", "Ga", "Ga", "N", "N", "N", "N", "N", "N", "N", "N", "Ga", "Ga", "Ga", "Al", "Al", "Al", "Al", "Al", "Al", "Al", "Al", "N", "N", "N", "N", "N", "N", "N", "N", "Ga", "Ga", "Ga", "Ga", "Ga", "Ga", "Ga", "Ga", "N", "N", "N", "N", "N", "N", "N", "N", "Al", "Al", "Al", "Al", "Al", "Al", "Al", "Al", "N", "N", "N", "N", "N", "N", "N", "N", "Ga", "Ga", "Ga", "Ga", "Ga", "Ga", "Ga", "Ga", "N", "N", "N", "N", "N", "N", "N", "N", "Al", "Al", "Al", "Al", "Al", "Al", "Al", "Al", "N", "N", "N", "N", "N", "N", "N", "N", "Ga", "Ga", "Ga", "Ga", "Ga", "Ga", "Ga", "Ga", "N", "N", "N", "N", "N", "N", "N", "N", "Al", "Al", "Al", "Al", "Al", "Al", "Al", "Al", "N", "N", "N", "N", "N", "N", "N", "N", "Ge", "Ge", "Ge", "Ge", "Ge", "Ge", "Ir", "Ir", "Ir", "Ir", "Ir", "Ir", "Ge", "Ge", "Ge", "Ge", "Ge", "Ge", "Ir", "Ir", "Ir", "Ir", "Ir", "Ir", "Ge", "Ge", "Ge", "Ge", "Ge", "Ge", "Ir", "Ir", "Ir", "Ir", "Ir", "Ir", "Ge", "Ge", "Ge", "Ge", "Ge", "Ge", "Ir", "Ir", "Ir", "Ir", "Ir", "Ir", "Ge", "Ge", "Ge", "Ge", "Ge", "Ge"], "cartesian_positions_angstrom": [[0.472, 3.595, -14.951], [0.435, 7.242, -15.191], [2.982, 9.119, -14.976], [3.069, 5.332, -14.979], [3.044, 1.784, -14.826], [0.372, 10.946, -14.79], [4.22, 7.223, -13.997], [4.362, 3.596, -13.827], [4.327, 10.863, -13.843], [1.286, 5.475, -13.416], [1.184, 1.846, -13.287], [1.056, 9.115, -13.369], [6.169, 7.222, -12.541], [6.241, 3.708, -12.218], [3.288, 9.104, -12.267], [3.137, 10.843, -10.578], [1.471, 8.097, -10.622], [-0.022, 5.621, -10.56], [4.714, 2.759, -10.565], [4.854, 8.065, -10.563], [1.578, 0.912, -9.983], [4.678, 6.321, -9.767], [6.285, 3.679, -9.918], [3.156, 9.009, -9.972], [4.693, 0.927, -9.999], [3.127, 3.605, -9.954], [1.592, 6.34, -9.815], [0.022, 9.122, -9.831], [1.545, 2.739, -10.569], [3.139, 5.448, -10.232], [-0.014, -0.01, -10.325], [4.702, 0.918, -7.974], [1.568, 6.364, -7.888], [0.012, 9.077, -7.908], [3.135, 3.617, -7.943], [3.159, 9.052, -7.997], [1.558, 2.72, -7.306], [3.134, 5.419, -7.246], [-0.006, 0.028, -7.304], [0.003, 5.444, -7.237], [4.719, 8.186, -7.255], [3.145, 10.884, -7.324], [1.594, 8.185, -7.26], [4.717, 2.725, -7.306], [-0.007, 3.663, -7.953], [1.581, 0.911, -7.971], [4.714, 6.355, -7.857], [6.292, 5.446, -5.357], [1.581, 8.18, -5.372], [-0.002, 0.01, -5.395], [1.568, 2.721, -5.393], [3.14, 5.439, -5.363], [4.716, 8.182, -5.369], [3.145, 10.893, -5.404], [4.716, 2.722, -5.392], [4.715, 6.359, -4.804], [0.003, 9.091, -4.813], [4.714, 0.909, -4.823], [-0.002, 3.625, -4.811], [1.573, 6.361, -4.8], [3.147, 9.09, -4.804], [1.575, 0.908, -4.824], [3.142, 3.622, -4.812], [4.718, 6.356, -2.846], [0.0, 9.08, -2.846], [4.718, 0.908, -2.846], [0.0, 3.632, -2.846], [1.573, 6.356, -2.846], [3.145, 9.08, -2.846], [1.573, 0.908, -2.846], [3.145, 3.632, -2.846], [6.291, 5.448, -2.178], [1.573, 8.172, -2.178], [0.0, 0.0, -2.178], [1.573, 2.724, -2.178], [3.145, 5.448, -2.178], [4.718, 8.172, -2.178], [3.145, 10.896, -2.178], [4.718, 2.724, -2.178], [6.291, 5.448, -0.286], [1.573, 8.172, -0.286], [0.0, 0.0, -0.286], [1.573, 2.724, -0.286], [3.145, 5.448, -0.286], [4.718, 8.172, -0.286], [3.145, 10.896, -0.286], [4.718, 2.724, -0.286], [4.718, 6.356, 0.286], [0.0, 9.08, 0.286], [4.718, 0.908, 0.286], [0.0, 3.632, 0.286], [1.573, 6.356, 0.286], [3.145, 9.08, 0.286], [1.573, 0.908, 0.286], [3.145, 3.632, 0.286], [4.718, 6.356, 2.252], [0.0, 9.08, 2.252], [4.718, 0.908, 2.252], [0.0, 3.632, 2.252], [1.573, 6.356, 2.252], [3.145, 9.08, 2.252], [1.573, 0.908, 2.252], [3.145, 3.632, 2.252], [6.291, 5.448, 2.919], [1.573, 8.172, 2.919], [0.0, 0.0, 2.919], [1.573, 2.724, 2.919], [3.145, 5.448, 2.919], [4.718, 8.172, 2.919], [3.145, 10.896, 2.919], [4.718, 2.724, 2.919], [6.288, 5.448, 4.816], [1.568, 8.171, 4.815], [0.001, -0.003, 4.82], [1.567, 2.73, 4.814], [3.144, 5.449, 4.815], [4.719, 8.177, 4.822], [3.141, 10.898, 4.81], [4.71, 2.722, 4.817], [4.716, 6.357, 5.383], [0.005, 9.08, 5.392], [4.713, 0.904, 5.383], [-0.01, 3.633, 5.389], [1.571, 6.352, 5.388], [3.137, 9.085, 5.377], [1.574, 0.919, 5.381], [3.138, 3.635, 5.392], [4.711, 0.885, 7.345], [3.121, 9.078, 7.338], [4.716, 6.367, 7.346], [1.572, 0.935, 7.342], [6.263, 3.632, 7.353], [1.579, 6.344, 7.355], [3.127, 3.636, 7.358], [0.022, 9.077, 7.377], [4.701, 8.192, 7.961], [0.018, 0.02, 7.981], [4.691, 2.699, 8.001], [1.588, 8.139, 8.031], [-0.007, 5.448, 8.017], [3.16, 5.448, 8.025], [1.545, 2.748, 8.029], [3.123, -0.002, 8.021], [4.75, 8.27, 9.841], [0.068, 10.856, 9.878], [4.65, 2.667, 9.883], [6.283, 5.457, 9.91], [3.098, -0.002, 9.92], [3.17, 5.45, 9.927], [1.537, 8.136, 9.965], [1.526, 2.778, 9.937], [0.023, 9.088, 10.346], [3.129, 3.633, 10.446], [4.736, 0.814, 10.431], [4.742, 6.457, 10.432], [6.167, 3.637, 10.484], [3.121, 9.077, 10.503], [1.576, 0.981, 10.52], [1.582, 6.276, 10.541], [4.94, 0.347, 12.281], [4.948, 6.913, 12.281], [5.543, 3.636, 12.338], [3.062, 9.063, 12.456], [1.774, 1.515, 12.463], [1.779, 5.702, 12.473], [3.068, 3.613, 12.603], [5.53, 9.07, 13.627], [3.148, 0.112, 13.797], [3.152, 7.122, 13.809], [6.003, 1.797, 13.78], [6.003, 5.459, 13.774], [1.005, 3.624, 14.91], [0.906, 7.409, 14.833], [0.898, 10.741, 14.84], [4.142, 1.795, 15.551], [4.142, 5.453, 15.551], [4.063, 9.071, 15.62], [2.83, 3.625, 16.423], [2.721, 7.227, 16.544], [2.724, 10.916, 16.528], [0.214, 1.756, 16.515], [0.217, 5.497, 16.505], [0.147, 9.068, 16.525], [5.183, 3.632, 17.552], [5.095, 7.234, 17.613], [5.103, 10.902, 17.628], [1.98, 1.826, 18.278], [1.97, 5.432, 18.275], [1.97, 9.061, 18.258], [3.348, 3.635, 19.258], [3.314, 7.241, 19.319], [3.293, 10.889, 19.287], [5.899, 1.861, 19.291], [5.915, 5.406, 19.295], [5.903, 9.041, 19.298], [1.014, 3.633, 20.329], [0.967, 7.223, 20.344], [0.912, 10.903, 20.323], [4.084, 1.841, 21.008], [4.142, 5.419, 21.007], [4.089, 9.048, 20.997], [2.75, 3.664, 22.117], [2.762, 7.212, 22.083], [2.738, 10.877, 21.984], [0.154, 1.914, 22.055], [0.18, 5.378, 22.107], [0.171, 9.026, 22.057], [5.051, 3.659, 23.166], [5.12, 7.199, 23.063], [5.204, 10.908, 23.023], [1.982, 1.836, 23.748], [1.952, 5.476, 23.817], [2.019, 9.018, 23.732]]}}], "notes_on_the_results": {"notes": ["the search could add or remove atoms at the chemical potentials given, as if from a reservoir, and the interface energy includes what that gained; had the two crystals been their only source, with pure elements left over or the alloy's proportions shifted, the same cells would give 2.23 J/m², or less if those elements reacted in turn"]}, "run_times": ["structure search with the learned potential PET-MAD, 2 runs (108 to 213 atoms): 446 to 1,165 s each on 16 vCPUs (AMD EPYC, Intel Xeon).", "r²SCAN relaxation in our DFT code, 2 runs (108 to 213 atoms): 170 to 709 s each on 16 vCPUs (Intel Xeon).", "r²SCAN single point in our DFT code (108 atoms): 568 s on 16 vCPUs (Intel Xeon).", "r²SCAN single point in our DFT code (213 atoms): 482 s on 16 vCPUs (Intel Xeon)."]}